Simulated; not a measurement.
{"formula": "FeBAs2O6", "space_group": "C2/c", "property": "lattice thermal conductivity", "of": {"temperature_K": 600}, "method": {"name": "the phonons' Boltzmann equation with three-phonon, four-phonon and isotope scattering but none by spins, and wave-like tunnelling between branches, on forces from r²SCAN+U+rVV10", "program": "The DFT code, phono3py 4.13 and FourPhonon 1.3, with our own scripts for the force constants", "known_error": "Our test against measurement left out runs that failed such a check."}, "notes": ["The crystal is taken as perfectly ordered, and any mixing of its elements on one kind of site, as in a solid solution, would usually lower the conductivity, and greatly if their masses differ widely.", "The forces are those of the antiferromagnetic state that was calculated, at 0 K. Heat that the spins carry is left out, and so is their scattering of phonons. That scattering would lower the lattice's part, above all where the spins are disordered. In our test at 300 K, MnF₂, MnO and MnTe, and NiO and Fe₂O₃ with a U, came out at 0.7 to 1.4 times their measured conductivities, but Cr₂O₃ at 3.4 times.", "An element's sites are numbered in the order in which the structure lists them.", "Wavevectors q are in the reciprocal axes of the conventional cell.", "The remaining notes are on the crystal's structure and ground state.", "In our tests on oxides, the gap in r²SCAN with a U missed measured ones by 0.5 eV on average, and was about as often too wide as too narrow.", "r²SCAN+U+rVV10 can choose the wrong magnetic order, or give one to a crystal that really has none."], "caution": "Some of these results are doubtful; see the notes after them.", "structure": {"cell": {"a": 13.879, "b": 7.992, "c": 4.903, "beta": 110.89}, "sites": [["Fe", "4e", 0, 0.1146, 0.25], ["B", "4e", 0, 0.8013, 0.25], ["As", "8f", 0.1827, 0.3653, 0.1566], ["O", "8f", 0.0488, 0.2973, 0.0214], ["O", "8f", 0.0742, 0.0918, 0.6798], ["O", "8f", 0.1707, 0.4325, 0.492]], "relaxed_in": "r²SCAN+U+rVV10 (U = 2.5 eV on Fe)", "starting_structure": "a calculated one from the Alexandria database"}, "values": {"conductivity_W_per_m_K": null}, "ground_state": {"method": "r²SCAN+U+rVV10", "program": "dft", "energy_above_hull_meV_per_atom": 139, "magnetic_order": "antiferromagnetic"}, "notes_on_the_results": {"notes": ["The conductivity isn't settled, since much of the heat would pass by tunnelling between modes, which this method overestimates in a crystal of weakly bound layers, chains or molecules.", "The solution itself came to 1.83 W/(m K), as a mean over directions. That and the figures below may be far off, and count as no values. The force constants were fitted to the forces in 70 randomly displaced supercells, with Born charges found by perturbation theory with PBEsol+U, on the crystal as relaxed in that, with a U of 3.5 eV on Fe.", "By direction, the solution came to 1.03 W/(m K) along a, 1.49 along b and 3.14 along c, and its principal values are 0.85, 1.49 and 3.15. The lowest lies 5° from the normal to b and c. The lowest isn't settled, since much of it is tunnelling between modes, which this method overestimates across weakly bound layers or chains.", "The heat capacity is 2.91 MJ/(m³ K). In displacements as large as classical thermal motion's, the cubic forces are 20% of the harmonic ones. The strongest bonds set that figure, which says little of a loosely held atom. Over all the modes, most of which carry little heat, the phonons' widths are on average 5.1% of their frequencies. Four-phonon collisions make 20% of the scattering of those that carry the heat.", "Half of the heat is carried by phonons below 60 cm⁻¹, and nine tenths below 277, in a spectrum that reaches 1013. Half is carried by free paths of over 4.5 nm, in modes that hold 2.2% of the heat capacity. Half is carried by phonons that are faster than 2.0 km/s, and half by those that live longer than 2.0 ps. These medians follow whichever modes still carry the heat, so more scattering can raise them.", "By frequency, in steps of 100 cm⁻¹ from zero, the shares of the heat are 68, 15, 7, 2, 2, 1 and 2%, with 3% above 700. By branch, counted from the lowest at each wavevector, the first 6 carry 16, 18, 17, 12, 4 and 4%, and the other 54 together 29%.", "These are the 8 modes with the largest shares of the heat on this mesh of 378 wavevectors, each with its number of equivalent wavevectors, its frequency, speed and lifetime, and their joint share: branch 3 at q = (1/3, 0, 0), ×2, 25 cm⁻¹, 3.5 km/s, 17 ps, 3.0%; branch 3 at q = (2/9, 0, −1/9), ×2, 45 cm⁻¹, 5.2 km/s, 6.8 ps, 2.4%; branch 1 at q = (1/3, 0, 0), ×2, 19 cm⁻¹, 2.8 km/s, 18 ps, 2.1%; branch 4 at q = (2/9, 1/7, −1/9), ×4, 53 cm⁻¹, 5.0 km/s, 3.5 ps, 1.9%; branch 4 at q = (1/9, 1/7, 1/9), ×4, 57 cm⁻¹, 4.7 km/s, 3.5 ps, 1.8%; branch 3 at q = (0, 1/7, 0), ×2, 22 cm⁻¹, 3.5 km/s, 14 ps, 1.6%; branch 2 at q = (0, 1/7, 0), ×2, 20 cm⁻¹, 3.3 km/s, 15 ps, 1.5%; branch 3 at q = (1/3, 1/7, 0), ×4, 36 cm⁻¹, 3.2 km/s, 6.3 ps, 1.5%. The modes nearest Γ also stand for the longer waves that the mesh misses, so their shares, and those of the lowest frequencies, depend on the mesh. The four-phonon rates are sampled at random, so the lifetime and share of a mode that is scattered mostly that way can be far off.", "It would be 21% higher without four-phonon scattering, 1% higher with one isotope of each element, and 2% lower by relaxation times, which treat every collision as resisting the flow. Tunnelling between modes gives 30% of it, or 0.55 W/(m K), which is left out of the shares of the heat above. Our own correction for the longest sound waves, which phono3py's mesh samples poorly, gives 8% of the conductivity. In grains of 100 nm, whose walls scatter every phonon, it is 1.70 W/(m K), or 93% as much. That includes 0.55 W/(m K) of tunnelling, which was calculated again with the walls' scattering added to the modes' widths. Of the heat in those grains, tunnelling aside, half is carried below 66 cm⁻¹ and nine tenths below 335, and the lowest three branches carry 46%. Tunnelling isn't calculated again for the mean values without four-phonon scattering and with one isotope of each element, but is held at 0.55 W/(m K).", "By the fitted force constants, the lowest optical mode at Γ is 47 cm⁻¹, with 61% of its kinetic energy on As, 27% on O (15% on O1) and 10% on Fe; and the lowest mode of the waves that double the cell, at q = (1/2, 1/2, 0), is 32 cm⁻¹, with 42% of its kinetic energy on O (17% on O3 and 13% on O2), 30% on As and 24% on Fe. Under 40 cm⁻¹ the fit can be off by tens of cm⁻¹, and can hide a weak instability. A mode can be low because its atoms are heavy, so these shares needn't show which atom is held most loosely.", "At 600 K its phonons are strongly damped. Heat then also shifts their frequencies, which is left out, and can change the value by a third or more.", "A separate calculation of its harmonic spectrum, by frozen waves, found no imaginary mode at its own wavevectors."]}, "run_times": {"this_property": ["Drawing of randomly displaced supercells: 3 s on 4 vCPUs (AMD EPYC).", "r²SCAN+U+rVV10 single point, 74 runs (spin-polarised): from 9 s (60 atoms, 6 k-points) to 82 s (100 atoms, 4 k-points) on 16 vCPUs, summing to 29 min.", "PBEsol+U single point (20 atoms, 45 k-points, spin-polarised): 25 s on 4 vCPUs (Intel Xeon).", "PBEsol+U relaxation, 2 runs (20 atoms, spin-polarised): 20 s (144 k-points, 2 steps) and 28 s (45 k-points, 10 steps) on 16 vCPUs.", "PBEsol+U single point with band energies, 3 runs (20 atoms, 144 k-points, spin-polarised): from 21 s (bands at 25 k-points) to 33 s (bands at 87 k-points) on 16 vCPUs (AMD EPYC), summing to 78 s.", "PBEsol+U DFPT permittivity and Born charges with their ground state (20 atoms, 60 k-points, further k-points of its own for the field's response, spin-polarised): 44 s on 16 vCPUs (AMD EPYC).", "phono3py and FourPhonon, phonon Boltzmann transport with three-phonon scattering and randomly sampled four-phonon processes, after a fit of force constants to given forces (20 atoms, 378 three-phonon q-points): 8.9 min on 16 vCPUs (Intel Xeon).", "Together these used 11 vCPU-hours."]}}